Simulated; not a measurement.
{"formula": "CsLaCd2Cl8", "space_group": "P-1", "property": "orbital make-up of the electronic states", "method": {"name": "r²SCAN+rVV10, with Löwdin's projections of the states", "program": "our DFT code", "known_error": "In our tests on 61 crystals, our DFT code and VASP agreed within 0.05 eV on a centre and 1 point on a share nine times in ten, but another choice of orbitals often changes a share by 10 to 60% of itself, and typically moves a centre by 0.1 eV, or by 0.3 for an early metal's d and 0.7 for a metal's p."}, "notes": ["Our DFT code projects the states on free atoms' orbitals, made orthogonal by Löwdin's method, and our own script averages over energy, so counts and shares are approximate.", "A shell's centre is the mean energy of the middle 80% of its filled states, over all its element's atoms, and its marks are the means around their 10% and 90% points. Its count includes its share of the bonds, so a formally empty shell has one too.", "In our tests against measurement (in arXiv:1505.05245 and arXiv:2007.11150), r²SCAN put the d states of Zn and Cd 1.6 to 3.2 eV too high.", "Energies are from the valence-band top, and states are counted down to −12 eV, or −17 for Cs 5p, La 5d, Cd 4d and Cl 3p. A shell may have gaps between its marks, so its centre is a mean and needn't be a level. Weight in a distant band can pull a mark far out, and the centre too.", "The shares of the highest filled and the lowest empty state are means over any states that are degenerate with them. Those within 0.3 eV can differ, since a flatter band nearby can outweigh that state.", "The empty d shell of Cs isn't projected on, so the other atoms' shares take in part of that weight.", "The d shell of La is wide enough to take in part of the neighbours' states, so its weight in the filled states can be too high.", "The f shell of La is empty in the free atom, so its count is mixed in from other states, and its weight in the filled states depends much on the projection.", "r²SCAN puts the empty f levels of La too low, so their share of the lowest empty states can be too high.", "These states are calculated without spin–orbit coupling, which would split Cs 5p.", "The remaining notes are on the crystal's structure and ground state.", "The gap of a halide in r²SCAN+rVV10 is typically 25 to 35% too narrow, by our tests."], "caution": "Some of these results are doubtful; see the notes after them.", "values": {"filled_shells": {"Cs 5p": {"electrons_per_atom": 6.0, "centre_eV": -6.06, "lower_mark_eV": -6.1, "upper_mark_eV": -5.9}, "La 5d": {"electrons_per_atom": 1.5, "centre_eV": null, "lower_mark_eV": null, "upper_mark_eV": -1.0}, "La 4f": {"electrons_per_atom": 0.2, "centre_eV": -1.01, "lower_mark_eV": -2.1, "upper_mark_eV": -0.4}, "Cd 4d": {"electrons_per_atom": 10.0, "centre_eV": -6.64, "lower_mark_eV": -6.8, "upper_mark_eV": -6.1}, "Cl 3p": {"electrons_per_atom": 5.6, "centre_eV": -1.32, "lower_mark_eV": -2.8, "upper_mark_eV": -0.4}}, "shares_within_0.3_eV_of_the_valence_band_top_percent": {"Cl 3p": 96, "Cd 4d": 2, "La 5d": 1, "the rest": 1}, "shares_within_0.3_eV_of_the_conduction_band_bottom_percent": {"La 4f": 23, "La 5d": 11, "Cl 3p": 10, "the rest": 56}, "shares_of_the_highest_filled_state_percent": {"Cl 3p": 97, "Cd 4d": 2}, "shares_of_the_lowest_empty_state_percent": {"La 5d": 12, "Cl 3p": 11, "the rest": 77}}, "structure": {"cell": {"a": 6.3, "b": 6.721, "c": 9.43, "alpha": 71.79, "beta": 76.99, "gamma": 78.75}, "sites": [["Cs", "1a", 0, 0, 0], ["La", "1b", 0, 0, 0.5], ["Cd", "2i", 0.4735, 0.4605, 0.2162], ["Cl", "2i", 0.124, 0.6643, 0.7523], ["Cl", "2i", 0.2558, 0.7807, 0.3028], ["Cl", "2i", 0.3217, 0.2396, 0.4826], ["Cl", "2i", 0.4314, 0.2519, 0.0445]], "relaxed_in": "r²SCAN+rVV10", "starting_structure": "a calculated one from the Alexandria database"}, "ground_state": {"method": "r²SCAN+rVV10", "program": "our DFT code", "energy_above_hull_meV_per_atom": 117, "magnetic_order": "none"}, "notes_on_the_results": {"notes": ["Part of La 5d lies far down, among the s bands, which pull its lower mark down to −13.7 eV, and can pull its centre too, which comes out at −3.62 eV, so neither is given as a value.", "The highest energy at which Cs 5p holds most of the states is −5.93 eV, and the next band begins 2.10 eV above that.", "The rest of the states lies in shells that aren't named, such as most elements' outer s, or in no orbital, as between the atoms. At the conduction-band bottom it is so large that the named shells are a poor description. Most metals' empty p shells aren't projected on, so their neighbours' counts and shares take in part of that weight."]}, "run_times": {"this_property": ["Our DFT code, r²SCAN+rVV10 single point with density of states (12 atoms, 48 k-points, 567-point k-mesh for the density of states): 72 s on 16 vCPUs (Intel Xeon)."]}}